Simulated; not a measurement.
{"fragment": "MoO2Br2", "formula": "MoO2Br2", "covered_by": "I*, 8 in the cell, or 5.9 a nm²", "face": "Mo₃Si(110)", "about": "Part of a network of reactions for the thermal atomic layer deposition of Mo3Si on itself. The slab was cut from the crystal at rev-vdW-DF2's lattice (a = 4.891 Å), and is 6.7 Å thick, with its lowest 44% of atoms held and Si outermost. In rev-vdW-DF2 it had the lowest surface energy of 15 endings of 5 low-index faces that aren't polar, each in its smallest cell, at chemical potentials midway between those of the film's equilibria with its two neighbouring solids. In rev-vdW-DF2's tests of this slab with Cl, CO and an adatom, a finer k-mesh than the energies' moved an energy of adsorption by up to 0.008 eV (0.5%), a wider cell (where the site was the same) by 0.005 eV (0.3%), and more held layers by 0.05 eV (3.1%), where the percentages are of those energies' mean size.", "method": "Plane-wave PAW DFT in our DFT code. rev-vdW-DF2 made the structures and vibrations, from starts that learned potentials proposed, and r²SCAN+rVV10, optB88-vdW and RPBE are single points on those structures. optB88-vdW is close kin to rev-vdW-DF2, so their agreement shows little. RPBE has no dispersion, so it binds large fragments too weakly, to the slab and to each other. A star marks what is adsorbed. Energies are electronic, with no zero-point energy unless they say so. PET-MAD ran with D3 dispersion. The slab is Mo48Si24, with its lowest 32 atoms held, in a cell of 1.35 nm² by 27.5 Å, with a dipole correction. Its k-mesh is 2×2 shifted for structures and 3×3 shifted for energies, which are extrapolated from a Gaussian smearing of 0.2 eV. Each energy had a search for lower electronic states. rev-vdW-DF2's also tested for a magnet, and the other methods have spin only where it found one. In a bond or a structure the slab's atoms are marked (s) and the layer's (l), and z is from the slab's highest atom under the layer alone. Atoms count as bonded within 1.22 times the sum of their covalent radii plus 0.1 Å, and hollows of different stacking aren't told apart. Wavenumbers are with the slab held still, so by the reduced mass the stretch of a bond to one of its atoms is too low, by up to about half where that atom is much the lighter. The layer is held still too, so the stretch of a heavy atom's bond to one of its light atoms can be several times too low. The layer's copies are spectators, and whatever the equation names is added to them. Every structure has that same count, which stay whole on the slab but are arranged anew, and its energy is taken against the layer alone, as its own search arranged it, which needn't be the lowest way. What is added can squeeze the spectators into the rest of a small cell, which can cost more than on a wide face at this coverage. Only a metal atom that is added, bare or in a complex, may bond to spectators, and not if one of its ligands is their like. Any other bond to one counts as another species, and so as another step. Whether such a layer would form, or last at a process's temperature, isn't tested here.", "the_layer_alone_in_rev-vdW-DF2": {"copies_by_their_bonds": {"I to 1 Mo and 1 Si": 8}}, "known_errors": ["Against 9 binding energies of H, O and small molecules on Ru, Rh and Ir, derived from measurements, the mean absolute error was 0.33 eV (29% of the mean size) in rev-vdW-DF2, 0.49 (43%) in r²SCAN+rVV10, 0.33 (29%) in optB88-vdW and 0.29 (25%) in RPBE. In rev-vdW-DF2, all of them were too strong. RPBE's error is mostly that of NH₃ and two alkanes, which it binds too weakly or not at all. In rev-vdW-DF2, 7 differences between them of over 0.2 eV (0.61 on average) were 25% off, and 100% had the right sign. So rev-vdW-DF2 missed our pass mark (0.2 eV and 25%, with differences under 50% off and 85% right in sign). Trends between faces are barely tested. No measured case had a halogen, a precursor or a large ligand, or was on Mo or a compound.", "In all 26 whole reactions that were checked against tabulated enthalpies (of metal halides, carbonyls and RuO₄), all four methods put the way from the gaseous precursor to the film too far uphill, by a mean 1.6 to 1.9 eV a molecule (47% to 57% of the mean size). Their spread doesn't show this error, and how it's shared among the steps is unknown.", "That check is of clean faces. Among spectators only two values were checked, water's binding among O on Ru and CO's barrier to burning among O on Rh (with 0.44 of a layer, against the measured 0.5), and the mean absolute error was 0.18 eV (20% of the mean size) in rev-vdW-DF2, 0.33 (37%) in r²SCAN+rVV10, 0.18 (21%) in optB88-vdW and 0.27 (30%) in RPBE. These are too few for a pass.", "A lower arrangement may exist. A fragment that is no step's reactant has seldom had such a start.", "Of 161 random states and tops on covered faces, a search twice as long from another seed found one lower by over 0.1 eV for 29 (18%), by 1.12 eV at most, and only a higher one for 25. It found one for 1 of the 2 that had none.", "In 14 random cases with no spin in the narrower cells, VASP's r²SCAN+rVV10 gave the saddles' heights over their two ends within 0.008 eV of this program's on average (1.0% of their mean size), and 0.04 eV at worst."], "search": "The learned potential PET-MAD relaxed 56 starts, and then 32 changes to the lowest. The starts brought the free molecule down onto the layer or into a hole in it, or took its poses from the clean face, so a lower form may lie behind a barrier. Some were set aside, as two spectators came within bonding distance (19 starts); a spectator rose out of contact with the slab (1 start). Another learned potential relaxed the lowest again. DFT relaxed 5 of the proposed structures.", "reaction": "MoO2Br2(g) → MoO2Br2*", "its_energy_eV": {"covered": {"rev-vdW-DF2": -0.71, "r²SCAN+rVV10": -0.9, "optB88-vdW": -0.65, "RPBE": 1.77, "range": "2.67 eV, 265% of their mean size (0.25 eV without RPBE)", "signs": "differ, but only by RPBE's"}, "clean": {"rev-vdW-DF2": -3.38, "r²SCAN+rVV10": -3.62, "optB88-vdW": -3.34, "RPBE": -1.33}}, "rise_from_the_clean_face_eV": {"rev-vdW-DF2": 2.67, "r²SCAN+rVV10": 2.72, "optB88-vdW": 2.7, "RPBE": 3.09, "range": "0.42 eV, 15% of their mean size (0.05 eV without RPBE)", "signs": "agree"}, "entrance": "PET-MAD pressed the molecule through the layer onto the slab and lifted it off in several ways, and DFT relaxed only the highest point of the lowest one or two, with the height of its centre held and springs that keep its bonds from stretching far, which can raise it. A point whose layer then moved by over 0.8 Å is passed over, so the easiest way in may be lower. It lay 1.7 Å from the slab, and at -0.03 eV against the free molecule in rev-vdW-DF2. So no clear barrier over the gas was seen, but the potential may hide one further in. In rev-vdW-DF2 it takes 2.2 eV/Å to hold it there, so it's on a steep slope, and the top lies elsewhere.", "in_rev-vdW-DF2": {"bonded": "Mo to 3 Mo and 3 Si; Br to 1 Mo; O to 1 Mo and 1 Si (×2); Mo to a spectator's I", "bonded_on_the_clean_face": "Mo to 3 Mo and 3 Si; Br to 1 Mo (×2); O to 1 Mo and 1 Si (×2)", "bonds_to_the_slab_Å": {"Mo1–Si(s)": [2.45, 3.06, 3.12], "Mo1–Mo(s)": [2.72, 3.03, 3.06], "Br2–Mo(s)": [2.7], "O4–Si(s)": [1.67], "O4–Mo(s)": [2.19], "O5–Si(s)": [1.69], "O5–Mo(s)": [2.11]}, "own_bonds_Å": {"Mo1–Br2": 2.79, "Mo1–Br3": 2.54, "Mo1–O4": 2.12, "Mo1–O5": 2.12}, "bader_charge_e": -2.45, "bader_charges_e": {"Mo1": 1.12, "Br2": -0.44, "Br3": -0.44, "O4": -1.35, "O5": -1.34}, "work_function_eV": {"the_layer_alone": 4.83, "with_it": 5.43}, "wavenumbers_cm-1": "55 70 90 100 125 149 169 177 234 299 360 439 472 604 654", "to_the_nearest_spectators_Å": ["Mo1–I(l) 2.89", "O4–I(l) 3.51", "Br2–I(l) 3.68"], "structure_Å": "Mo1 0.00 0.00 1.18; Br2 2.67 0.24 1.95; Br3 -0.16 -0.47 3.68; O4 -2.05 -0.53 1.17; O5 0.02 -2.12 1.11; Mo(s) -0.85 0.97 -1.60; Mo(s) 1.17 -0.45 -1.58; Mo(s) -1.27 -1.71 -0.51; Si(s) 1.19 1.75 -0.05; Si(s) -2.87 0.36 0.01; Si(s) 1.26 -2.55 0.04; Mo(s) 3.53 0.73 -0.57; I(l) -0.66 2.64 2.15; I(l) -4.70 1.52 2.21; I(l) 3.85 3.73 2.03"}, "doubts": ["Some of these results are doubtful; see the notes after them."], "notes_on_the_results": {"doubts": ["On PET-MAD 17 of 112 starts of MoO2Br2* on the clean face broke up, so it may split as it lands. Its state is only the lowest that stayed whole."]}, "run_times": ["a search for a fragment's layers with the learned potential PET-MAD (84 atoms): 1,198 s on 16 vCPUs (AMD EPYC).", "anneals by molecular dynamics, and relaxations with a learned potential, and not DFT (80 atoms): 90 s on one shared H100.", "relaxations with a learned potential, and not DFT, 2 runs (80 to 85 atoms): 1 to 3 s each on one shared H100.", "rev-vdW-DF2 relaxation of a slab in our DFT code, 9 runs (80 to 85 atoms): 91 to 445 s each on 16 vCPUs (AMD EPYC, Intel Xeon).", "rev-vdW-DF2 single point on a slab in our DFT code, with a search for lower electronic states, 7 runs (80 to 85 atoms): 34 to 437 s each on 16 vCPUs (AMD EPYC, Intel Xeon).", "a search for a fragment's poses with the learned potential PET-MAD (77 atoms): 1,383 s on 16 vCPUs (AMD EPYC).", "a search for a fragment's poses among spectators with the learned potential PET-MAD (85 atoms): 605 s on 16 vCPUs (AMD EPYC).", "r²SCAN+rVV10 single point on a slab in our DFT code, with a search for lower electronic states, 4 runs (80 to 85 atoms): 178 to 481 s each on 16 vCPUs (AMD EPYC, Intel Xeon).", "optB88-vdW single point on a slab in our DFT code, with a search for lower electronic states, 4 runs (80 to 85 atoms): 54 to 313 s each on 16 vCPUs (AMD EPYC).", "RPBE single point on a slab in our DFT code, with a search for lower electronic states, 4 runs (80 to 85 atoms): 44 to 320 s each on 16 vCPUs (AMD EPYC, Intel Xeon).", "rev-vdW-DF2 force constants of an adsorbate by finite differences in our DFT code (85 atoms): 1,082 s on 16 vCPUs (Intel Xeon).", "rev-vdW-DF2 relaxation with a molecule's height held in our DFT code, with the learned potential PET-MAD choosing the steps (85 atoms): 272 s on 16 vCPUs (AMD EPYC)."]}